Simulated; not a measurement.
{"formula": "Tl2MnI2Br2", "space_group": "C2/m", "property": "magnetic ground state among collinear orders", "method": {"name": "r²SCAN+U+rVV10 (U = 1.7 eV on Mn)", "program": "dft", "known_error": "On oxides and halides with a U in our tests, it told rightly whether a magnet has a net moment or is an antiferromagnet in 158 of 184, missed measured ordered moments by 0.3 μB on average, and gave an order to 10 of 11 that really have none. Its competing phases and elements may have used any of our builds. Put on one zero, their energies agreed within 0.13 meV per atom in nine of ten, but about one magnetic run in fifty ended in another state."}, "notes": ["The moments are spins alone, and a site's is that within a sphere whose radius is about 0.4 of its atom's shortest bond.", "The values with spin–orbit coupling rest on a further run, with no atom moved and the spins started along c. All the others leave it out.", "In our tests on five chlorides and bromides, the gap in r²SCAN with a U was up to 1.5 eV too narrow.", "With spin–orbit coupling a gap in r²SCAN+U+rVV10 is usually too narrow, so it needn't be nearer the real one than the gap without."], "caution": "Some of these results are doubtful; see the notes after them.", "values": {"magnetic_order": "antiferromagnetic", "kind_of_order_is_decided_in_this_method": true, "net_moment_μB_per_formula_unit": 0.0, "site_moments_μB": {"Mn": [4.5, -4.5]}, "with_spin_orbit": {"sizes_of_spin_moments_μB": {"Mn": 4.5}}, "without_it_on_the_same_k_points": {"sizes_of_spin_moments_μB": {"Mn": 4.5}}, "list_of_orders": [{"order": "the ground state's order (spins opposed in all of the Mn–Mn pairs at 4.32 Å, half at 8.24 Å and all at 8.27 Å)", "energy_meV_per_magnetic_atom": -3.0}, {"order": "spins opposed in all of the Mn–Mn pairs at 4.32 Å, half at 8.24 Å and none at 8.27 Å", "energy_meV_per_magnetic_atom": -2.9}, {"order": "spins opposed in none of the Mn–Mn pairs at 4.32 Å, all at 8.24 Å and none at 8.27 Å", "energy_meV_per_magnetic_atom": -2.1}, {"order": "spins opposed in none of the Mn–Mn pairs at 4.32 Å, none at 8.24 Å and all at 8.27 Å", "energy_meV_per_magnetic_atom": -1.1}, {"order": "parallel spins", "energy_meV_per_magnetic_atom": 0}]}, "structure": {"cell": {"a": 15.901, "b": 4.323, "c": 8.271, "beta": 120.97}, "sites": [["Tl", "4i", 0.1438, 0, 0.6922], ["Mn", "2a", 0, 0, 0], ["I", "4i", 0.4683, 0, 0.7267], ["Br", "4i", 0.1872, 0, 0.1199]], "relaxed_in": "r²SCAN+U+rVV10 (U = 1.7 eV on Mn)", "starting_structure": "a calculated one from the Alexandria database"}, "ground_state": {"method": "r²SCAN+U+rVV10", "program": "dft", "energy_above_hull_meV_per_atom": 56}, "notes_on_the_results": {"notes": ["By their coarse meshes of k-points, the list's energies can be several meV off.", "Spins are opposed in all of the Mn–Mn pairs at 4.32 Å. The spins form alternating (1 1 −1) layers, 3.8 Å apart.", "This is the lowest state found from six collinear starts. The list's distances and energies, per Mn, are from rougher runs with fewer k-points, on the structure relaxed from parallel spins. With the two compared states relaxed and with the full k-points, this state lies 2.6 meV per Mn below parallel spins. The list leaves out further states, from −0.6 up."]}}